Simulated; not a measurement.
{"formula": "BiSb3", "space_group": "Pmm2", "property": "electric field gradients and quadrupole couplings", "method": {"name": "r²SCAN+rVV10", "program": "dft", "known_error": "In our tests on 74 crystals, 83 quadrupole couplings of various elements lay typically 10% from the measured ones, and within 25% four times in five, though small ones can be far off."}, "notes": ["The gradients are for atoms at rest. Vzz is the tensor's principal value of largest size. A coupling is the size of eQVzz/h, for the isotope's tabulated quadrupole moment Q (Stone, IAEA, INDC(NDS)-0833, 2021, and for Bi arXiv:2503.19488). A site's number counts its element's sites in the structure's order. The gradients are calculated with harder PAW data than usual, which can change the gradients at elements other than Bi by about a tenth.", "Spin–orbit coupling is left out, which can move the gradients at and beside Bi and Sb. In our tests it moved some heavy elements' by next to nothing, and Bi's in Bi₂Se₃ by over half."], "caution": "Some of these results are doubtful; see the notes after them.", "values": {"sites": {"Bi": {"Vzz_1e21_V_per_m2": 5.21, "asymmetry": 0.72, "Vzz_axis": "along b (towards a neighbouring Sb)", "isotope": "209Bi", "quadrupole_coupling_size_MHz": 53.1, "highest_NQR_line_MHz": 8.47}, "Sb1": {"Vzz_1e21_V_per_m2": 8.03, "asymmetry": 0.82, "isotope": "121Sb", "quadrupole_coupling_size_MHz": 105, "highest_NQR_line_MHz": 28.7}, "Sb2": {"Vzz_1e21_V_per_m2": -4.25, "asymmetry": 0.84, "isotope": "121Sb", "quadrupole_coupling_size_MHz": 55.8, "highest_NQR_line_MHz": 15.2}, "Sb3": {"Vzz_1e21_V_per_m2": -5.45, "asymmetry": 0.13, "isotope": "121Sb", "quadrupole_coupling_size_MHz": 71.5, "highest_NQR_line_MHz": 21.4}}}, "structure": {"cell": {"a": 4.337, "b": 6.267, "c": 4.692}, "sites": [["Bi", "1a", 0, 0, 0], ["Sb", "1b", 0, 0.5, 0.0891], ["Sb", "1c", 0.5, 0, 0.5721], ["Sb", "1d", 0.5, 0.5, 0.4971]], "relaxed_in": "r²SCAN+rVV10", "starting_structure": "a calculated one from the Alexandria database"}, "ground_state": {"method": "r²SCAN+rVV10", "program": "dft", "energy_above_hull_meV_per_atom": 15, "magnetic_order": "none"}, "notes_on_the_results": {"notes": ["By Löwdin's projections, Bi's p orbital along the axis of Vzz holds 1.00 electrons, and the two across it 0.99 each on average. These counts move charge from anions to cations, so they compare only between sites with like neighbours, and to about 0.03 electron. In our tests an imbalance of under 0.2 electron followed the gradient poorly.", "At Sb1, Sb2 and Sb3, a coarser mesh of k-points may change the gradient by up to a quarter, or by 0.04 × 10²¹ V/m² where it is small.", "Where the asymmetry is near 1, Vzz's sign and axis say little.", "The remaining notes are on the crystal's structure and ground state.", "Another structure of this formula, one built by analogy with a form of SnP₃, in space group R-3m, lies 7 meV per atom below the crystal."]}, "run_times": {"this_property": ["r²SCAN+rVV10 single point with electric field gradients, 2 runs (4 atoms, 800 eV cutoff): 36 s (3,120 k-points) and 70 s (7,904 k-points) on 16 vCPUs (AMD EPYC).", "r²SCAN+rVV10 single point (4 atoms, 1,638 k-points): 16 s on 16 vCPUs (AMD EPYC).", "Together these used 33 vCPU-minutes."]}}